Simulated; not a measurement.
{"formula": "Nb2C", "space_group": "Pnma", "property": "relaxed structure and ground state", "method": {"name": "vdW-DF3-opt2", "program": "VASP 6.6.1", "in_general": "The crystal is relaxed with density functional theory in VASP, a plane-wave PAW code, using vdW-DF3-opt2, a nonlocal van der Waals functional, with spin. DFT starts from a learned potential's guess (PET-MAD or PET-OMat) where that lies near the starting structure, and from the starting structure too where the guess goes far. A few collinear magnetic orders are tried wherever a moment survives, and the relaxation keeps the starting symmetry unless such an order lowers it. All this is at 0 K, for perfectly ordered crystals, without zero-point energy, spin–orbit coupling or a Hubbard U. VASP gives the energies, forces and stresses, and our own optimiser moves the atoms and the cell, with the stress corrected for the finite cutoff.", "caveats": ["This is the form with its C ordered in Pnma. Other orderings have been reported."]}, "structure": {"cell": {"a": 10.929, "b": 3.085, "c": 4.962}, "sites": [["Nb", "4c", 0.0454, 0.25, 0.2468], ["Nb", "4c", 0.2036, 0.25, 0.7344], ["C", "4c", 0.3754, 0.25, 0.4906]], "relaxed_in": "vdW-DF3-opt2", "starting_structure": "a calculated one from the Materials Project", "before_relaxation": {"space_group": "Pnma", "cell": {"a": 11.036, "b": 3.106, "c": 4.992}, "sites": [["Nb", "4c", 0.0463, 0.25, 0.2464], ["Nb", "4c", 0.203, 0.25, 0.7335], ["C", "4c", 0.3755, 0.25, 0.4896]]}}, "values": {"volume_Å3_per_atom": 13.94, "density_g_per_cm3": 7.86, "formation_energy_eV_per_atom": -0.553, "band_gap_eV": 0.0, "magnetic_order": "none"}, "notes_on_the_results": {"notes": ["Relaxed Nb₂C: space group Pnma, 12 atoms in the primitive cell, 13.94 Å³ per atom, 7.86 g/cm³", "Neighbours: Nb1 has 3 C (2 at 2.18 and 1 at 2.20 Å) and 12 Nb at 2.97 to 3.15 Å. Nb2 has 3 C (2 at 2.18 and 1 at 2.23 Å) and 12 Nb at 2.97 to 3.15 Å. C has 6 Nb (4 at 2.18, 1 at 2.20 and 1 at 2.23 Å) [CNb₆ octahedron].", "Formation energy: −0.553 eV per atom, from bcc Nb (space group Im-3m) and graphite (space group P6_3/mmc).", "Magnetism: no moments. No lower state came from starting with parallel spins.", "Band gap (vdW-DF3-opt2): none, as the valence and conduction bands overlap, by at least 0.62 eV. The density of states at the Fermi level, averaged over about 0.1 eV, is 0.27 per eV per atom."]}, "run_times": {"this_calculation": ["VASP, vdW-DF3-opt2 single point, 4 runs (12 atoms): from 1.7 min (140 k-points, light settings) to 3.2 min (288 k-points) on 16 vCPUs, summing to 9.6 min.", "The learned potential PET-OMat, finite-difference Hessian to precondition DFT's relaxation, 2 runs (12 atoms): 8 to 9 s each on 4 vCPUs (Intel Xeon).", "VASP, vdW-DF3-opt2 relaxation, 2 runs (12 atoms): 7.9 min (112 k-points, 5 steps) and 10 min (288 k-points, 3 steps) on 16 vCPUs (AMD EPYC).", "VASP, vdW-DF3-opt2 single point with band energies (12 atoms, 264 k-points, bands at 635 k-points): 13 min on 16 vCPUs (AMD EPYC).", "Together these used 11 vCPU-hours."]}}